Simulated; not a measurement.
{"material": "amorphous Hf₀.₇Si₀.₃O₁.₇₁N₀.₁₉ on 4H-SiC", "family": "amorphous insulators on GaN and silicon carbide", "design": {"channel": "4H-SiC", "host": "Hf", "guest": "Si", "share": 0.3, "nitrogen": 0.1}, "what": "one periodic stack of amorphous Hf₀.₇Si₀.₃O₁.₇₁N₀.₁₉ and 4H-SiC(0001), with two interfaces", "formula": "Hf24C120H24N8O68Si130", "method": "Quenched from the melt with the learned potential PET-MAD, and partly relaxed in r²SCAN with the channel's inner planes held. The barriers use this stack's line-up, HSE06 edges for the channel, and dielectric-dependent PBE0 edges for the vibrating glass. The channel is two mirrored halves, whose backs are capped with hydrogen and face each other across a gap.", "check_against_measurements": {"summary": "Barriers for holes were compared with 18 photoemission values from three groups, mostly of simple oxides on GaN. A change of insulator within one group's values was 0.63 eV off, against 1.03 eV for predicting no change, but among the metal oxides alone it was hardly better than predicting no change. Barriers for electrons failed the same check (1.6 eV off, no better than no change), and oxynitrides, the interface's own dipole and the other properties are unchecked.", "properties": {"barrier for holes": {"bar": "missed, with an error in a change of 0.63 eV, where 0.5 was allowed and predicting no change gives 1.03", "least_change_taken_as_resolved": "0.65 eV"}}, "failed": {"barrier for electrons": "an error in a change of 1.63 eV, against a bar of 0.50 and 1.60 for predicting no change"}}, "known_limit": "Against 12 measured cases on GaN and SiC, ten of this method's conduction edges were within about 0.8 eV, as often high as low. MgO's was about 3 eV too low, and that of an oxide of Al and Ti 1.5 eV too high. So a change in the barrier for electrons between insulators was no better than predicting none.", "caveats": ["By our own rule, a cell is partly crystallised if its cations' strongest Bragg peak is over half a perfect crystal's. Glassy ones have 0.15 to 0.4 of it, and some lie between.", "The hybrid's gaps of these glasses can miss those of real films by about 2 eV either way. Silica's is 9.9 eV against a measured 8.9 (Afanas'ev and Stesmans, 2000), and MgO's barriers on GaN are 2.3 eV for holes and 0.1 for electrons, against a measured 1.2 and 2.8 (Supardan and colleagues, 2019)."], "against_photoemission": "This very pair wasn't compared. In the check's HfO₂ on 4H-SiC, the insulator's conduction edge over the channel's valence edge is 0.23 eV above one group's measured value, and the barrier for holes is 0.57 eV above one group's measured value. Nitrogen moves the valence edge, and this design may miss by another amount.", "quench_ps": 13.8, "partly_crystallised": false, "strongest_bragg_peak_of_the_cations": 0.248, "barriers_ev": {"electrons": 1.365, "holes": 1.632}, "r2scan_gap_at_one_k_point_ev": 2.954, "largest_force_left_ev_angstrom": 0.094, "structure_from_learned_potential": {"lattice_angstrom": [[9.228, 5.328, 0.0], [-9.228, 5.328, 0.0], [0.0, 0.0, 45.716]], "sites_fractional": [["Si", 0.0014, 0.5058, 0.599], ["Si", 0.1689, 0.8389, 0.6008], ["Si", 0.9958, 0.9997, 0.5999], ["Si", 0.1654, 0.3382, 0.5992], ["Si", 0.331, 0.6674, 0.5981], ["Si", 0.3324, 0.1699, 0.5993], ["Si", 0.4992, 0.5032, 0.5992], ["Si", 0.6644, 0.8352, 0.5995], ["Si", 0.4962, 0.0025, 0.6004], ["Si", 0.6651, 0.3389, 0.601], ["Si", 0.8348, 0.6711, 0.6006], ["Si", 0.8316, 0.1678, 0.5987], ["C", 0.1663, 0.6716, 0.5856], ["C", 0.3322, 0.0029, 0.5855], ["C", 0.1635, 0.1686, 0.5868], ["C", 0.3323, 0.5016, 0.5849], ["C", 0.4985, 0.836, 0.5862], ["C", 0.4999, 0.3364, 0.586], ["C", 0.6675, 0.6696, 0.5864], ["C", 0.8317, 0.0016, 0.5855], ["C", 0.6651, 0.1703, 0.5871], ["C", 0.8324, 0.503, 0.5867], ["C", 0.0011, 0.8364, 0.5862], ["C", 0.9979, 0.3359, 0.5857], ["Si", 0.1665, 0.6679, 0.5443], ["Si", 0.3328, 0.0, 0.5445], ["Si", 0.1659, 0.1667, 0.5448], ["Si", 0.3331, 0.5, 0.544], ["Si", 0.4997, 0.834, 0.5446], ["Si", 0.5003, 0.3337, 0.5446], ["Si", 0.667, 0.6672, 0.5447], ["Si", 0.8332, 0.0001, 0.5443], ["Si", 0.6661, 0.1675, 0.5449], ["Si", 0.8328, 0.5004, 0.5448], ["Si", 0.0004, 0.8339, 0.5448], ["Si", 0.9996, 0.3337, 0.5443], ["C", 0.1667, 0.5, 0.5307], ["C", 0.3333, 0.8333, 0.5307], ["C", 0.1667, 1.0, 0.5307], ["C", 0.3333, 0.3333, 0.5307], ["C", 0.5, 0.6667, 0.5307], ["C", 0.5, 0.1667, 0.5307], ["C", 0.6667, 0.5, 0.5307], ["C", 0.8333, 0.8333, 0.5307], ["C", 0.6667, 1.0, 0.5307], ["C", 0.8333, 0.3333, 0.5307], ["C", 0.0, 0.6667, 0.5307], ["C", 0.0, 0.1667, 0.5307], ["Si", 0.1667, 0.5, 0.4893], ["Si", 0.3333, 0.8333, 0.4893], ["Si", 0.1667, 1.0, 0.4893], ["Si", 0.3333, 0.3333, 0.4893], ["Si", 0.5, 0.6667, 0.4893], ["Si", 0.5, 0.1667, 0.4893], ["Si", 0.6667, 0.5, 0.4893], ["Si", 0.8333, 0.8333, 0.4893], ["Si", 0.6667, 1.0, 0.4893], ["Si", 0.8333, 0.3333, 0.4893], ["Si", 0.0, 0.6667, 0.4893], ["Si", 0.0, 0.1667, 0.4893], ["C", 0.1667, 0.6667, 0.4755], ["C", 0.3333, 0.0, 0.4755], ["C", 0.1667, 0.1667, 0.4755], ["C", 0.3333, 0.5, 0.4755], ["C", 0.5, 0.8333, 0.4755], ["C", 0.5, 0.3333, 0.4755], ["C", 0.6667, 0.6667, 0.4755], ["C", 0.8333, 0.0, 0.4755], ["C", 0.6667, 0.1667, 0.4755], ["C", 0.8333, 0.5, 0.4755], ["C", 0.0, 0.8333, 0.4755], ["C", 0.0, 0.3333, 0.4755], ["Si", 0.1667, 0.6667, 0.4342], ["Si", 0.3333, 0.0, 0.4342], ["Si", 0.1667, 0.1667, 0.4342], ["Si", 0.3333, 0.5, 0.4342], ["Si", 0.5, 0.8333, 0.4342], ["Si", 0.5, 0.3333, 0.4342], ["Si", 0.6667, 0.6667, 0.4342], ["Si", 0.8333, 0.0, 0.4342], ["Si", 0.6667, 0.1667, 0.4342], ["Si", 0.8333, 0.5, 0.4342], ["Si", 0.0, 0.8333, 0.4342], ["Si", 0.0, 0.3333, 0.4342], ["C", 1.0, 0.5, 0.4206], ["C", 0.1667, 0.8333, 0.4206], ["C", 0.0, 0.0, 0.4206], ["C", 0.1667, 0.3333, 0.4206], ["C", 0.3333, 0.6667, 0.4206], ["C", 0.3333, 0.1667, 0.4206], ["C", 0.5, 0.5, 0.4206], ["C", 0.6667, 0.8333, 0.4206], ["C", 0.5, 1.0, 0.4206], ["C", 0.6667, 0.3333, 0.4206], ["C", 0.8333, 0.6667, 0.4206], ["C", 0.8333, 0.1667, 0.4206], ["Si", 1.0, 0.5, 0.3791], ["Si", 0.1667, 0.8333, 0.3791], ["Si", 0.0, 0.0, 0.3791], ["Si", 0.1667, 0.3333, 0.3791], ["Si", 0.3333, 0.6667, 0.3791], ["Si", 0.3333, 0.1667, 0.3791], ["Si", 0.5, 0.5, 0.3791], ["Si", 0.6667, 0.8333, 0.3791], ["Si", 0.5, 1.0, 0.3791], ["Si", 0.6667, 0.3333, 0.3791], ["Si", 0.8333, 0.6667, 0.3791], ["Si", 0.8333, 0.1667, 0.3791], ["C", 0.1667, 0.6667, 0.3653], ["C", 0.3333, 0.0, 0.3653], ["C", 0.1667, 0.1667, 0.3653], ["C", 0.3333, 0.5, 0.3653], ["C", 0.5, 0.8333, 0.3653], ["C", 0.5, 0.3333, 0.3653], ["C", 0.6667, 0.6667, 0.3653], ["C", 0.8333, 0.0, 0.3653], ["C", 0.6667, 0.1667, 0.3653], ["C", 0.8333, 0.5, 0.3653], ["C", 0.0, 0.8333, 0.3653], ["C", 0.0, 0.3333, 0.3653], ["H", 0.1667, 0.6667, 0.3419], ["H", 0.3333, 0.0, 0.3419], ["H", 0.1667, 0.1667, 0.3419], ["H", 0.3333, 0.5, 0.3419], ["H", 0.5, 0.8333, 0.3419], ["H", 0.5, 0.3333, 0.3419], ["H", 0.6667, 0.6667, 0.3419], ["H", 0.8333, 0.0, 0.3419], ["H", 0.6667, 0.1667, 0.3419], ["H", 0.8333, 0.5, 0.3419], ["H", 0.0, 0.8333, 0.3419], ["H", 0.0, 0.3333, 0.3419], ["Si", 0.9981, 0.4984, 0.9986], ["Si", 0.1707, 0.8328, 0.0012], ["Si", 0.9953, 0.9953, 0.9989], ["Si", 0.1606, 0.332, 0.0005], ["Si", 0.3296, 0.6633, 0.0003], ["Si", 0.3268, 0.1646, 0.9995], ["Si", 0.4978, 0.4975, 0.001], ["Si", 0.663, 0.833, 0.0015], ["Si", 0.5026, 0.0071, 0.9986], ["Si", 0.6636, 0.3325, 0.9986], ["Si", 0.8296, 0.6632, 0.0021], ["Si", 0.8323, 0.1609, 0.9991], ["C", 0.1644, 0.664, 0.014], ["C", 0.3335, 0.0014, 0.0136], ["C", 0.1602, 0.1636, 0.0133], ["C", 0.3313, 0.4981, 0.0139], ["C", 0.4961, 0.8338, 0.0132], ["C", 0.4972, 0.3306, 0.0136], ["C", 0.6636, 0.6651, 0.014], ["C", 0.8321, 0.9972, 0.0145], ["C", 0.6694, 0.1691, 0.0128], ["C", 0.8309, 0.4974, 0.0133], ["C", 0.0003, 0.8314, 0.0131], ["C", 0.9949, 0.3311, 0.0132], ["Si", 0.1662, 0.6661, 0.0552], ["Si", 0.3337, 0.0005, 0.055], ["Si", 0.1651, 0.1659, 0.0548], ["Si", 0.333, 0.4996, 0.0552], ["Si", 0.4991, 0.8338, 0.0549], ["Si", 0.4995, 0.3325, 0.055], ["Si", 0.666, 0.6663, 0.0555], ["Si", 0.8337, 0.0002, 0.0553], ["Si", 0.6674, 0.1673, 0.0545], ["Si", 0.8329, 0.4989, 0.0549], ["Si", 0.0004, 0.8335, 0.0551], ["Si", 0.9986, 0.3327, 0.0548], ["C", 0.1667, 0.5, 0.0687], ["C", 0.3333, 0.8333, 0.0687], ["C", 0.1667, 1.0, 0.0687], ["C", 0.3333, 0.3333, 0.0687], ["C", 0.5, 0.6667, 0.0687], ["C", 0.5, 0.1667, 0.0687], ["C", 0.6667, 0.5, 0.0687], ["C", 0.8333, 0.8333, 0.0687], ["C", 0.6667, 1.0, 0.0687], ["C", 0.8333, 0.3333, 0.0687], ["C", 0.0, 0.6667, 0.0687], ["C", 0.0, 0.1667, 0.0687], ["Si", 0.1667, 0.5, 0.1102], ["Si", 0.3333, 0.8333, 0.1102], ["Si", 0.1667, 1.0, 0.1102], ["Si", 0.3333, 0.3333, 0.1102], ["Si", 0.5, 0.6667, 0.1102], ["Si", 0.5, 0.1667, 0.1102], ["Si", 0.6667, 0.5, 0.1102], ["Si", 0.8333, 0.8333, 0.1102], ["Si", 0.6667, 1.0, 0.1102], ["Si", 0.8333, 0.3333, 0.1102], ["Si", 0.0, 0.6667, 0.1102], ["Si", 0.0, 0.1667, 0.1102], ["C", 0.1667, 0.6667, 0.1239], ["C", 0.3333, 0.0, 0.1239], ["C", 0.1667, 0.1667, 0.1239], ["C", 0.3333, 0.5, 0.1239], ["C", 0.5, 0.8333, 0.1239], ["C", 0.5, 0.3333, 0.1239], ["C", 0.6667, 0.6667, 0.1239], ["C", 0.8333, 0.0, 0.1239], ["C", 0.6667, 0.1667, 0.1239], ["C", 0.8333, 0.5, 0.1239], ["C", 0.0, 0.8333, 0.1239], ["C", 0.0, 0.3333, 0.1239], ["Si", 0.1667, 0.6667, 0.1652], ["Si", 0.3333, 0.0, 0.1652], ["Si", 0.1667, 0.1667, 0.1652], ["Si", 0.3333, 0.5, 0.1652], ["Si", 0.5, 0.8333, 0.1652], ["Si", 0.5, 0.3333, 0.1652], ["Si", 0.6667, 0.6667, 0.1652], ["Si", 0.8333, 0.0, 0.1652], ["Si", 0.6667, 0.1667, 0.1652], ["Si", 0.8333, 0.5, 0.1652], ["Si", 0.0, 0.8333, 0.1652], ["Si", 0.0, 0.3333, 0.1652], ["C", 1.0, 0.5, 0.1789], ["C", 0.1667, 0.8333, 0.1789], ["C", 0.0, 0.0, 0.1789], ["C", 0.1667, 0.3333, 0.1789], ["C", 0.3333, 0.6667, 0.1789], ["C", 0.3333, 0.1667, 0.1789], ["C", 0.5, 0.5, 0.1789], ["C", 0.6667, 0.8333, 0.1789], ["C", 0.5, 1.0, 0.1789], ["C", 0.6667, 0.3333, 0.1789], ["C", 0.8333, 0.6667, 0.1789], ["C", 0.8333, 0.1667, 0.1789], ["Si", 1.0, 0.5, 0.2203], ["Si", 0.1667, 0.8333, 0.2203], ["Si", 0.0, 0.0, 0.2203], ["Si", 0.1667, 0.3333, 0.2203], ["Si", 0.3333, 0.6667, 0.2203], ["Si", 0.3333, 0.1667, 0.2203], ["Si", 0.5, 0.5, 0.2203], ["Si", 0.6667, 0.8333, 0.2203], ["Si", 0.5, 1.0, 0.2203], ["Si", 0.6667, 0.3333, 0.2203], ["Si", 0.8333, 0.6667, 0.2203], ["Si", 0.8333, 0.1667, 0.2203], ["C", 0.1667, 0.6667, 0.2341], ["C", 0.3333, 0.0, 0.2341], ["C", 0.1667, 0.1667, 0.2341], ["C", 0.3333, 0.5, 0.2341], ["C", 0.5, 0.8333, 0.2341], ["C", 0.5, 0.3333, 0.2341], ["C", 0.6667, 0.6667, 0.2341], ["C", 0.8333, 0.0, 0.2341], ["C", 0.6667, 0.1667, 0.2341], ["C", 0.8333, 0.5, 0.2341], ["C", 0.0, 0.8333, 0.2341], ["C", 0.0, 0.3333, 0.2341], ["H", 0.1667, 0.6667, 0.2575], ["H", 0.3333, 0.0, 0.2575], ["H", 0.1667, 0.1667, 0.2575], ["H", 0.3333, 0.5, 0.2575], ["H", 0.5, 0.8333, 0.2575], ["H", 0.5, 0.3333, 0.2575], ["H", 0.6667, 0.6667, 0.2575], ["H", 0.8333, 0.0, 0.2575], ["H", 0.6667, 0.1667, 0.2575], ["H", 0.8333, 0.5, 0.2575], ["H", 0.0, 0.8333, 0.2575], ["H", 0.0, 0.3333, 0.2575], ["O", 0.3403, 0.8749, 0.6906], ["Si", 0.6846, 0.1304, 0.8667], ["O", 0.8376, 0.1652, 0.6355], ["Hf", 0.1877, 0.6639, 0.7702], ["O", 0.9579, 0.227, 0.7942], ["Hf", 0.3588, 0.0441, 0.6633], ["O", 0.3771, 0.9888, 0.9095], ["O", 0.0528, 0.7257, 0.7498], ["N", 0.5078, 0.0256, 0.9618], ["O", 0.7829, 0.3056, 0.8535], ["O", 0.5423, 0.1899, 0.6855], ["O", 0.5294, 0.0302, 0.7406], ["Si", 0.7945, 0.7992, 0.7265], ["O", 0.2929, 0.9061, 0.7745], ["O", 0.3349, 0.1691, 0.6347], ["O", 0.6592, 0.8029, 0.8642], ["Si", 0.6411, 0.7972, 0.8989], ["Si", 0.4056, 0.2807, 0.7791], ["O", 0.2623, 0.436, 0.9128], ["O", 0.7753, 0.6303, 0.7296], ["O", 0.3198, 0.6595, 0.9642], ["O", 0.1277, 0.2088, 0.7297], ["N", 0.967, 0.9671, 0.9603], ["O", 0.6812, 0.1412, 0.9018], ["O", 0.5516, 0.9676, 0.7951], ["O", 0.0287, 0.6863, 0.6881], ["O", 0.21, 0.7029, 0.9119], ["O", 0.7962, 0.0821, 0.8499], ["Hf", 0.383, 0.8417, 0.9389], ["O", 0.6253, 0.6492, 0.9123], ["O", 0.4905, 0.5056, 0.6347], ["N", 0.4887, 0.4236, 0.7518], ["O", 0.975, 0.9825, 0.6364], ["O", 0.3675, 0.7219, 0.7461], ["Hf", 0.0623, 0.3077, 0.7572], ["O", 0.8498, 0.6824, 0.6363], ["O", 0.0023, 0.4335, 0.8957], ["O", 0.1614, 0.3435, 0.9648], ["O", 0.6711, 0.8448, 0.9657], ["O", 0.2388, 0.1458, 0.7741], ["Hf", 0.5006, 0.8389, 0.7133], ["Si", 0.0518, 0.736, 0.829], ["O", 0.6701, 0.8494, 0.6352], ["O", 0.2944, 0.3188, 0.6855], ["N", 0.2477, 0.4958, 0.7811], ["O", 0.012, 0.5106, 0.635], ["Si", 0.6654, 0.3508, 0.6725], ["O", 0.1026, 0.639, 0.8098], ["Hf", 0.9297, 0.5542, 0.7221], ["Si", 0.1458, 0.1785, 0.6959], ["Hf", 0.0001, 0.804, 0.9427], ["O", 0.1751, 0.8306, 0.9642], ["O", 0.658, 0.3413, 0.9626], ["Si", 0.4695, 0.0254, 0.7746], ["O", 0.7181, 0.3811, 0.7377], ["O", 0.7844, 0.9353, 0.9153], ["O", 0.5004, 0.4957, 0.9644], ["Hf", 0.7049, 0.1906, 0.7185], ["O", 0.494, 0.1886, 0.7813], ["N", 0.6304, 0.7709, 0.7349], ["N", 0.8248, 0.3682, 0.6867], ["O", 0.0059, 0.5013, 0.9632], ["Hf", 0.3403, 0.8394, 0.8736], ["O", 0.3754, 0.7044, 0.8447], ["O", 0.3119, 0.1701, 0.9643], ["O", 0.4977, 0.8099, 0.9078], ["O", 0.9075, 0.6219, 0.8462], ["Hf", 0.9799, 0.3473, 0.662], ["O", 0.1634, 0.355, 0.6351], ["Hf", 0.2171, 0.6994, 0.6666], ["O", 0.3206, 0.6557, 0.634], ["O", 0.9987, 0.1707, 0.6803], ["Hf", 0.5775, 0.8643, 0.8307], ["Hf", 0.472, 0.6141, 0.7625], ["O", 0.8348, 0.1307, 0.9631], ["Hf", 0.1348, 0.5022, 0.9291], ["N", 0.522, 0.9985, 0.855], ["Hf", 0.3285, 0.3449, 0.9406], ["Hf", 0.9979, 0.8287, 0.6628], ["Hf", 0.6723, 0.5168, 0.9322], ["Hf", 0.105, 0.9303, 0.7693], ["O", 0.8675, 0.2102, 0.7384], ["O", 0.6156, 0.4518, 0.6918], ["O", 0.0482, 0.4883, 0.7441], ["Si", 0.8162, 0.9777, 0.9495], ["O", 0.1502, 0.4959, 0.6834], ["O", 0.1758, 0.8303, 0.8531], ["O", 0.0295, 0.8451, 0.8072], ["O", 0.4205, 0.6768, 0.6852], ["O", 0.4703, 0.3172, 0.9187], ["O", 0.4847, 0.0075, 0.6358], ["Hf", 0.3262, 0.5015, 0.8216], ["Hf", 0.8759, 0.4992, 0.881], ["O", 0.6641, 0.3525, 0.6373], ["O", 0.5294, 0.6823, 0.8028], ["Hf", 0.806, 0.9896, 0.6632], ["O", 0.7077, 0.3914, 0.9058], ["N", 0.1754, 0.8447, 0.6395], ["Si", 0.6247, 0.4605, 0.7283], ["O", 0.9315, 0.9023, 0.7468], ["O", 0.4042, 0.3713, 0.808], ["O", 0.1585, 0.0328, 0.6866], ["O", 0.8257, 0.6578, 0.9653], ["Hf", 0.9467, 0.2735, 0.8338], ["O", 0.896, 0.6629, 0.9115], ["Hf", 0.3435, 0.491, 0.6622], ["O", 0.1486, 0.3749, 0.8443], ["O", 0.8427, 0.8511, 0.6912], ["O", 0.6796, 0.0143, 0.6929], ["Hf", 0.5502, 0.1762, 0.9273]]}, "structure_after_r2scan": {"lattice_angstrom": [[9.228, 5.328, 0.0], [-9.228, 5.328, 0.0], [0.0, 0.0, 45.716]], "sites_fractional": [["Si", 0.0027, 0.5037, 0.5989], ["Si", 0.1714, 0.8372, 0.6007], ["Si", 0.9978, 0.9979, 0.5997], ["Si", 0.1681, 0.337, 0.5989], ["Si", 0.333, 0.6659, 0.598], ["Si", 0.3347, 0.1686, 0.5993], ["Si", 0.5014, 0.5021, 0.5989], ["Si", 0.666, 0.8344, 0.5994], ["Si", 0.4983, 0.0018, 0.6001], ["Si", 0.6672, 0.3374, 0.6008], ["Si", 0.8362, 0.6694, 0.6003], ["Si", 0.8337, 0.1663, 0.5987], ["C", 0.1679, 0.6697, 0.5855], ["C", 0.334, 0.002, 0.5853], ["C", 0.1654, 0.1673, 0.5868], ["C", 0.3345, 0.5007, 0.5847], ["C", 0.5, 0.835, 0.5861], ["C", 0.5018, 0.3353, 0.5859], ["C", 0.6691, 0.6688, 0.5863], ["C", 0.8335, 0.0005, 0.5854], ["C", 0.6675, 0.1694, 0.5871], ["C", 0.8339, 0.5016, 0.5865], ["C", 0.0029, 0.8349, 0.5861], ["C", 0.9997, 0.3345, 0.5856], ["Si", 0.1667, 0.6676, 0.5443], ["Si", 0.333, 0.9998, 0.5445], ["Si", 0.1662, 0.1664, 0.5448], ["Si", 0.3335, 0.4999, 0.544], ["Si", 0.4999, 0.8337, 0.5446], ["Si", 0.5006, 0.3335, 0.5446], ["Si", 0.6673, 0.6671, 0.5447], ["Si", 0.8335, 0.9999, 0.5443], ["Si", 0.6665, 0.1673, 0.5449], ["Si", 0.8331, 0.5001, 0.5448], ["Si", 0.0009, 0.8336, 0.5447], ["Si", 0.9998, 0.3333, 0.5443], ["C", 0.1667, 0.5, 0.5307], ["C", 0.3333, 0.8333, 0.5307], ["C", 0.1667, 1.0, 0.5307], ["C", 0.3333, 0.3333, 0.5307], ["C", 0.5, 0.6667, 0.5307], ["C", 0.5, 0.1667, 0.5307], ["C", 0.6667, 0.5, 0.5307], ["C", 0.8333, 0.8333, 0.5307], ["C", 0.6667, 1.0, 0.5307], ["C", 0.8333, 0.3333, 0.5307], ["C", 0.0, 0.6667, 0.5307], ["C", 0.0, 0.1667, 0.5307], ["Si", 0.1667, 0.5, 0.4893], ["Si", 0.3333, 0.8333, 0.4893], ["Si", 0.1667, 1.0, 0.4893], ["Si", 0.3333, 0.3333, 0.4893], ["Si", 0.5, 0.6667, 0.4893], ["Si", 0.5, 0.1667, 0.4893], ["Si", 0.6667, 0.5, 0.4893], ["Si", 0.8333, 0.8333, 0.4893], ["Si", 0.6667, 1.0, 0.4893], ["Si", 0.8333, 0.3333, 0.4893], ["Si", 0.0, 0.6667, 0.4893], ["Si", 0.0, 0.1667, 0.4893], ["C", 0.1667, 0.6667, 0.4755], ["C", 0.3333, 0.0, 0.4755], ["C", 0.1667, 0.1667, 0.4755], ["C", 0.3333, 0.5, 0.4755], ["C", 0.5, 0.8333, 0.4755], ["C", 0.5, 0.3333, 0.4755], ["C", 0.6667, 0.6667, 0.4755], ["C", 0.8333, 0.0, 0.4755], ["C", 0.6667, 0.1667, 0.4755], ["C", 0.8333, 0.5, 0.4755], ["C", 0.0, 0.8333, 0.4755], ["C", 0.0, 0.3333, 0.4755], ["Si", 0.1667, 0.6667, 0.4342], ["Si", 0.3333, 0.0, 0.4342], ["Si", 0.1667, 0.1667, 0.4342], ["Si", 0.3333, 0.5, 0.4342], ["Si", 0.5, 0.8333, 0.4342], ["Si", 0.5, 0.3333, 0.4342], ["Si", 0.6667, 0.6667, 0.4342], ["Si", 0.8333, 0.0, 0.4342], ["Si", 0.6667, 0.1667, 0.4342], ["Si", 0.8333, 0.5, 0.4342], ["Si", 0.0, 0.8333, 0.4342], ["Si", 0.0, 0.3333, 0.4342], ["C", 1.0, 0.5, 0.4206], ["C", 0.1667, 0.8333, 0.4206], ["C", 0.0, 0.0, 0.4206], ["C", 0.1667, 0.3333, 0.4206], ["C", 0.3333, 0.6667, 0.4206], ["C", 0.3333, 0.1667, 0.4206], ["C", 0.5, 0.5, 0.4206], ["C", 0.6667, 0.8333, 0.4206], ["C", 0.5, 1.0, 0.4206], ["C", 0.6667, 0.3333, 0.4206], ["C", 0.8333, 0.6667, 0.4206], ["C", 0.8333, 0.1667, 0.4206], ["Si", 1.0, 0.5, 0.3791], ["Si", 0.1667, 0.8333, 0.3791], ["Si", 0.0, 0.0, 0.3791], ["Si", 0.1667, 0.3333, 0.3791], ["Si", 0.3333, 0.6667, 0.3791], ["Si", 0.3333, 0.1667, 0.3791], ["Si", 0.5, 0.5, 0.3791], ["Si", 0.6667, 0.8333, 0.3791], ["Si", 0.5, 1.0, 0.3791], ["Si", 0.6667, 0.3333, 0.3791], ["Si", 0.8333, 0.6667, 0.3791], ["Si", 0.8333, 0.1667, 0.3791], ["C", 0.1667, 0.6667, 0.3653], ["C", 0.3333, 0.0, 0.3653], ["C", 0.1667, 0.1667, 0.3653], ["C", 0.3333, 0.5, 0.3653], ["C", 0.5, 0.8333, 0.3653], ["C", 0.5, 0.3333, 0.3653], ["C", 0.6667, 0.6667, 0.3653], ["C", 0.8333, 0.0, 0.3653], ["C", 0.6667, 0.1667, 0.3653], ["C", 0.8333, 0.5, 0.3653], ["C", 0.0, 0.8333, 0.3653], ["C", 0.0, 0.3333, 0.3653], ["H", 0.1667, 0.6667, 0.3419], ["H", 0.3333, 0.0, 0.3419], ["H", 0.1667, 0.1667, 0.3419], ["H", 0.3333, 0.5, 0.3419], ["H", 0.5, 0.8333, 0.3419], ["H", 0.5, 0.3333, 0.3419], ["H", 0.6667, 0.6667, 0.3419], ["H", 0.8333, 0.0, 0.3419], ["H", 0.6667, 0.1667, 0.3419], ["H", 0.8333, 0.5, 0.3419], ["H", 0.0, 0.8333, 0.3419], ["H", 0.0, 0.3333, 0.3419], ["Si", 0.9996, 0.4974, 0.9985], ["Si", 0.1702, 0.8312, 0.0008], ["Si", 0.9969, 0.9949, 0.9993], ["Si", 0.1626, 0.3317, 0.0003], ["Si", 0.3307, 0.6626, 0.0005], ["Si", 0.3275, 0.1632, 0.9996], ["Si", 0.4992, 0.4967, 0.0008], ["Si", 0.6638, 0.8324, 0.0012], ["Si", 0.503, 0.0059, 0.9985], ["Si", 0.6653, 0.3315, 0.999], ["Si", 0.8313, 0.6626, 0.0021], ["Si", 0.8335, 0.1604, 0.999], ["C", 0.1653, 0.6633, 0.0139], ["C", 0.3335, 0.9999, 0.0135], ["C", 0.1617, 0.1636, 0.0134], ["C", 0.3328, 0.4976, 0.0138], ["C", 0.4973, 0.8328, 0.0132], ["C", 0.4981, 0.3297, 0.0136], ["C", 0.6649, 0.665, 0.0137], ["C", 0.8323, 0.9964, 0.0145], ["C", 0.6704, 0.1679, 0.0128], ["C", 0.8325, 0.497, 0.0133], ["C", 0.0009, 0.8306, 0.0135], ["C", 0.9964, 0.3302, 0.0131], ["Si", 0.1662, 0.6659, 0.055], ["Si", 0.3336, 0.0001, 0.0548], ["Si", 0.1653, 0.1658, 0.0548], ["Si", 0.3332, 0.4995, 0.0551], ["Si", 0.4993, 0.8336, 0.0548], ["Si", 0.4995, 0.3323, 0.0548], ["Si", 0.666, 0.6662, 0.0553], ["Si", 0.8336, 0.9999, 0.0553], ["Si", 0.6676, 0.1671, 0.0545], ["Si", 0.8333, 0.4988, 0.0549], ["Si", 0.0005, 0.8332, 0.0551], ["Si", 0.9987, 0.3324, 0.0547], ["C", 0.1667, 0.5, 0.0687], ["C", 0.3333, 0.8333, 0.0687], ["C", 0.1667, 1.0, 0.0687], ["C", 0.3333, 0.3333, 0.0687], ["C", 0.5, 0.6667, 0.0687], ["C", 0.5, 0.1667, 0.0687], ["C", 0.6667, 0.5, 0.0687], ["C", 0.8333, 0.8333, 0.0687], ["C", 0.6667, 1.0, 0.0687], ["C", 0.8333, 0.3333, 0.0687], ["C", 0.0, 0.6667, 0.0687], ["C", 0.0, 0.1667, 0.0687], ["Si", 0.1667, 0.5, 0.1102], ["Si", 0.3333, 0.8333, 0.1102], ["Si", 0.1667, 1.0, 0.1102], ["Si", 0.3333, 0.3333, 0.1102], ["Si", 0.5, 0.6667, 0.1102], ["Si", 0.5, 0.1667, 0.1102], ["Si", 0.6667, 0.5, 0.1102], ["Si", 0.8333, 0.8333, 0.1102], ["Si", 0.6667, 1.0, 0.1102], ["Si", 0.8333, 0.3333, 0.1102], ["Si", 0.0, 0.6667, 0.1102], ["Si", 0.0, 0.1667, 0.1102], ["C", 0.1667, 0.6667, 0.1239], ["C", 0.3333, 0.0, 0.1239], ["C", 0.1667, 0.1667, 0.1239], ["C", 0.3333, 0.5, 0.1239], ["C", 0.5, 0.8333, 0.1239], ["C", 0.5, 0.3333, 0.1239], ["C", 0.6667, 0.6667, 0.1239], ["C", 0.8333, 0.0, 0.1239], ["C", 0.6667, 0.1667, 0.1239], ["C", 0.8333, 0.5, 0.1239], ["C", 0.0, 0.8333, 0.1239], ["C", 0.0, 0.3333, 0.1239], ["Si", 0.1667, 0.6667, 0.1652], ["Si", 0.3333, 0.0, 0.1652], ["Si", 0.1667, 0.1667, 0.1652], ["Si", 0.3333, 0.5, 0.1652], ["Si", 0.5, 0.8333, 0.1652], ["Si", 0.5, 0.3333, 0.1652], ["Si", 0.6667, 0.6667, 0.1652], ["Si", 0.8333, 0.0, 0.1652], ["Si", 0.6667, 0.1667, 0.1652], ["Si", 0.8333, 0.5, 0.1652], ["Si", 0.0, 0.8333, 0.1652], ["Si", 0.0, 0.3333, 0.1652], ["C", 1.0, 0.5, 0.1789], ["C", 0.1667, 0.8333, 0.1789], ["C", 0.0, 0.0, 0.1789], ["C", 0.1667, 0.3333, 0.1789], ["C", 0.3333, 0.6667, 0.1789], ["C", 0.3333, 0.1667, 0.1789], ["C", 0.5, 0.5, 0.1789], ["C", 0.6667, 0.8333, 0.1789], ["C", 0.5, 1.0, 0.1789], ["C", 0.6667, 0.3333, 0.1789], ["C", 0.8333, 0.6667, 0.1789], ["C", 0.8333, 0.1667, 0.1789], ["Si", 1.0, 0.5, 0.2203], ["Si", 0.1667, 0.8333, 0.2203], ["Si", 0.0, 0.0, 0.2203], ["Si", 0.1667, 0.3333, 0.2203], ["Si", 0.3333, 0.6667, 0.2203], ["Si", 0.3333, 0.1667, 0.2203], ["Si", 0.5, 0.5, 0.2203], ["Si", 0.6667, 0.8333, 0.2203], ["Si", 0.5, 1.0, 0.2203], ["Si", 0.6667, 0.3333, 0.2203], ["Si", 0.8333, 0.6667, 0.2203], ["Si", 0.8333, 0.1667, 0.2203], ["C", 0.1667, 0.6667, 0.2341], ["C", 0.3333, 0.0, 0.2341], ["C", 0.1667, 0.1667, 0.2341], ["C", 0.3333, 0.5, 0.2341], ["C", 0.5, 0.8333, 0.2341], ["C", 0.5, 0.3333, 0.2341], ["C", 0.6667, 0.6667, 0.2341], ["C", 0.8333, 0.0, 0.2341], ["C", 0.6667, 0.1667, 0.2341], ["C", 0.8333, 0.5, 0.2341], ["C", 0.0, 0.8333, 0.2341], ["C", 0.0, 0.3333, 0.2341], ["H", 0.1667, 0.6667, 0.2575], ["H", 0.3333, 0.0, 0.2575], ["H", 0.1667, 0.1667, 0.2575], ["H", 0.3333, 0.5, 0.2575], ["H", 0.5, 0.8333, 0.2575], ["H", 0.5, 0.3333, 0.2575], ["H", 0.6667, 0.6667, 0.2575], ["H", 0.8333, 0.0, 0.2575], ["H", 0.6667, 0.1667, 0.2575], ["H", 0.8333, 0.5, 0.2575], ["H", 0.0, 0.8333, 0.2575], ["H", 0.0, 0.3333, 0.2575], ["O", 0.3489, 0.8738, 0.6904], ["Si", 0.7016, 0.1271, 0.8671], ["O", 0.8435, 0.1627, 0.6354], ["Hf", 0.2018, 0.6597, 0.7704], ["O", 0.9707, 0.2263, 0.7952], ["Hf", 0.3648, 0.0436, 0.6634], ["O", 0.395, 0.9856, 0.9087], ["O", 0.0693, 0.7237, 0.7491], ["N", 0.5112, 0.0234, 0.9617], ["O", 0.7958, 0.3019, 0.8539], ["O", 0.5502, 0.1862, 0.6854], ["O", 0.5393, 0.0269, 0.7405], ["Si", 0.8059, 0.7958, 0.7262], ["O", 0.3066, 0.9015, 0.7748], ["O", 0.3385, 0.1661, 0.6347], ["O", 0.6794, 0.7994, 0.8638], ["Si", 0.6586, 0.7947, 0.8985], ["Si", 0.42, 0.2757, 0.7788], ["O", 0.2691, 0.4334, 0.9127], ["O", 0.7888, 0.6274, 0.7292], ["O", 0.3242, 0.6591, 0.9643], ["O", 0.1354, 0.2042, 0.7297], ["N", 0.9697, 0.9672, 0.9611], ["O", 0.6949, 0.1384, 0.9022], ["O", 0.5675, 0.9631, 0.7946], ["O", 0.0347, 0.6825, 0.6878], ["O", 0.2304, 0.7021, 0.9117], ["O", 0.8182, 0.0827, 0.8513], ["Hf", 0.4032, 0.8387, 0.9383], ["O", 0.6385, 0.6465, 0.9124], ["O", 0.4947, 0.5037, 0.6343], ["N", 0.502, 0.4185, 0.7517], ["O", 0.9788, 0.9781, 0.6361], ["O", 0.3813, 0.7181, 0.7462], ["Hf", 0.0727, 0.3033, 0.7578], ["O", 0.8527, 0.6797, 0.636], ["O", 0.0132, 0.4351, 0.8961], ["O", 0.1677, 0.3441, 0.9646], ["O", 0.6717, 0.847, 0.9651], ["O", 0.2541, 0.1411, 0.7731], ["Hf", 0.5093, 0.8355, 0.7131], ["Si", 0.0655, 0.7331, 0.8291], ["O", 0.6738, 0.8484, 0.6351], ["O", 0.3012, 0.3169, 0.6853], ["N", 0.2628, 0.4933, 0.7814], ["O", 0.014, 0.5055, 0.6347], ["Si", 0.6734, 0.3462, 0.6724], ["O", 0.1127, 0.6337, 0.8097], ["Hf", 0.9429, 0.5507, 0.7222], ["Si", 0.153, 0.1752, 0.6957], ["Hf", 0.0016, 0.8058, 0.9424], ["O", 0.17, 0.8272, 0.9641], ["O", 0.6634, 0.3398, 0.9629], ["Si", 0.4828, 0.021, 0.7748], ["O", 0.7327, 0.3792, 0.7376], ["O", 0.7994, 0.9332, 0.9154], ["O", 0.5028, 0.4928, 0.9641], ["Hf", 0.7155, 0.1855, 0.7185], ["O", 0.5091, 0.1847, 0.7816], ["N", 0.6399, 0.7646, 0.734], ["N", 0.8323, 0.3622, 0.6863], ["O", 0.0093, 0.4998, 0.963], ["Hf", 0.3572, 0.8361, 0.8732], ["O", 0.3941, 0.7029, 0.8442], ["O", 0.3114, 0.1658, 0.9643], ["O", 0.5155, 0.8083, 0.9066], ["O", 0.9211, 0.6214, 0.8466], ["Hf", 0.9885, 0.3448, 0.6616], ["O", 0.1693, 0.3541, 0.6348], ["Hf", 0.2244, 0.6987, 0.6665], ["O", 0.3242, 0.653, 0.6338], ["O", 0.0071, 0.168, 0.6799], ["Hf", 0.5964, 0.861, 0.8304], ["Hf", 0.4856, 0.6098, 0.7625], ["O", 0.8376, 0.131, 0.9628], ["Hf", 0.1445, 0.5014, 0.93], ["N", 0.5413, 0.9938, 0.8546], ["Hf", 0.3333, 0.3398, 0.9404], ["Hf", 0.0014, 0.8227, 0.6623], ["Hf", 0.6799, 0.5106, 0.9329], ["Hf", 0.1182, 0.9248, 0.769], ["O", 0.879, 0.2091, 0.7386], ["O", 0.6265, 0.4487, 0.6918], ["O", 0.0616, 0.4846, 0.7445], ["Si", 0.8216, 0.9784, 0.9498], ["O", 0.1577, 0.495, 0.6831], ["O", 0.193, 0.827, 0.8525], ["O", 0.0443, 0.8424, 0.8071], ["O", 0.4283, 0.6754, 0.6849], ["O", 0.4777, 0.3137, 0.9191], ["O", 0.488, 0.0062, 0.6356], ["Hf", 0.3436, 0.4976, 0.822], ["Hf", 0.8838, 0.496, 0.8814], ["O", 0.6686, 0.3491, 0.6371], ["O", 0.5469, 0.6777, 0.8025], ["Hf", 0.8132, 0.9866, 0.6627], ["O", 0.7153, 0.3864, 0.9059], ["N", 0.1806, 0.8419, 0.6394], ["Si", 0.6382, 0.4573, 0.7282], ["O", 0.9432, 0.897, 0.7467], ["O", 0.4174, 0.366, 0.8076], ["O", 0.1655, 0.0302, 0.6863], ["O", 0.8307, 0.6582, 0.9653], ["Hf", 0.9639, 0.2743, 0.835], ["O", 0.9056, 0.6577, 0.9119], ["Hf", 0.3498, 0.4892, 0.662], ["O", 0.1669, 0.3708, 0.8445], ["O", 0.8514, 0.8481, 0.6911], ["O", 0.6884, 0.0104, 0.693], ["Hf", 0.5604, 0.174, 0.9271]]}, "definitions": "The barrier for holes is the channel's valence edge less the insulator's, and that for electrons is the insulator's conduction edge less the channel's. By our own rule, the glass's valence edge passes over one filled level for every 20 anions, which in oxides usually puts it 0.2 to 0.7 eV under the highest, and with nitrogen can put it further. Its conduction edge passes over up to as many empty levels that are spread over fewer than ten atoms.", "run_times": ["r²SCAN and HSE06 on the channel's crystal (8 atoms): 8 s on 16 vCPUs (Intel Xeon).", "melt, quench and vibrations of the glass with PET-MAD, 6 runs (105 atoms): 1,782 to 2,301 s each on 4 vCPUs (AMD EPYC).", "r²SCAN relaxation of the glass in the DFT code, 6 runs (105 atoms): 285 to 646 s each on 16 vCPUs (Intel Xeon).", "levels of the glass in the DFT code, once with HSE06 and twice with dielectric-dependent PBE0, 6 runs (105 atoms): 601 to 1,326 s each on 16 vCPUs (Intel Xeon).", "melt and quench of the insulator on the channel with PET-MAD, 10 runs (278 atoms): 1,133 to 2,535 s each on 16 vCPUs (AMD EPYC).", "r²SCAN relaxation of the stack in the DFT code, 10 runs (374 atoms): 211 to 961 s each on 16 vCPUs (Intel Xeon)."]}